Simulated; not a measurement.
{"formula": "DyPtSb", "space_group": "F-43m", "property": "infrared spectrum", "method": {"name": "r²SCAN, from the harmonic vibrations at Γ and the Born charges", "program": "our DFT code", "known_error": "In our tests of r²SCAN on 200 measured infrared and Raman lines of 41 crystals, half of the frequencies were within 1.6% and nine in ten within 7%, soft ones worst, but no intensity was compared with a measurement; none of those tests used our PAW files with 4f in the core."}, "notes": ["By symmetry, the optical modes are 2T2, seen in both Raman and infrared spectra.", "Only a few kinds of bond are examined in naming a mode's motion, so it may also stretch others.", "The lines are at their harmonic, transverse frequencies. Stability away from Γ wasn't calculated. Intensities are areas, averaged over directions and for a mole of the formula as it's written. A relative one has the largest as 100. Only the main shares of the kinetic energy are given.", "The remaining notes are on the crystal's structure and ground state.", "Dy is calculated as trivalent, with its 4f electrons held in the core, so their moment and levels are left out. Its PAW file is pslibrary's, regenerated with an added f projector that was set by agreement with VASP.", "The ground state's band edges weren't searched for again with spin–orbit coupling, so its gap with that may be too wide. The ground state's two gaps alone don't show whether spin–orbit coupling has inverted the bands.", "With spin–orbit coupling a gap in r²SCAN is usually too narrow, unless the bands are inverted, so it needn't be nearer the real one than the gap without.", "The ground state's values with spin–orbit coupling are our DFT code's without it, plus the changes that VASP finds in r²SCAN, since our DFT code can't add it with our PAW files that hold 4f electrons in the core."], "caution": "Some of these results are doubtful; see the notes after them.", "values": {"infrared_active_lines": 2, "strongest_line_cm-1": 126, "its_intensity_km_per_mol": 66.8, "total_intensity_km_per_mol": 109, "highest_polar_longitudinal_frequency_cm-1": 154, "lines": [{"frequency_cm-1": 126, "symmetry": "T2", "relative_intensity": 100, "raman_active": true, "kinetic_energy": "Pt 55%, Sb 36%", "motion": "stretches Pt–Sb"}, {"frequency_cm-1": 152, "symmetry": "T2", "relative_intensity": 63, "raman_active": true, "kinetic_energy": "Dy 57%, Sb 39%"}]}, "structure": {"cell": {"a": 6.568}, "sites": [["Dy", "4a", 0, 0, 0], ["Pt", "4c", 0.25, 0.25, 0.25], ["Sb", "4b", 0.5, 0.5, 0.5]], "relaxed_in": "r²SCAN", "starting_structure": "a calculated one from the Materials Project"}, "ground_state": {"method": "r²SCAN", "program": "our DFT code", "energy_above_hull_meV_per_atom": 0, "magnetic_order_without_4f_moments": "none"}, "notes_on_the_results": {"notes": ["The Born charges, as means over directions and each element's atoms, are 1.73 for Dy, −1.91 for Pt and 0.17 for Sb. A flat surface's strongest phonon polariton, at which the permittivity is −1, lies at 129 cm⁻¹.", "Spin–orbit coupling more than halves the gap in r²SCAN, so these values, which leave it out, may be far off.", "The remaining notes are on the crystal's structure and ground state.", "Without spin–orbit coupling, a narrow gap in r²SCAN of a compound of Sb, Te, Hg or Tl can be too wide as well as too narrow."]}, "run_times": {"this_property": ["Our DFT code, r²SCAN DFPT Γ-point phonons, permittivity and Born charges with their ground state (3 atoms, 8×8×8 k-mesh, 10×10×10 non-uniform k-mesh for the field's response in a reduced basis): 2.3 min on 4 vCPUs (AMD EPYC)."]}}